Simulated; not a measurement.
{"fragment": "CH3NCH2", "formula": "C2H5N", "covered_by": "Si*, 15 in the cell, or 12.8 a nm²", "face": "CoSi(100)", "about": "Part of a network of reactions for the thermal atomic layer deposition of CoSi on itself. The slab was cut from the crystal at rev-vdW-DF2's lattice (a = 4.419 Å), and is 7.5 Å thick, with its lowest 50% of atoms held and Co and Si outermost. In rev-vdW-DF2 it had the lowest surface energy, by only 1 to 3%, of 29 endings of 6 low-index faces that aren't polar, each in its smallest cell, at chemical potentials midway between those of the film's equilibria with its two neighbouring solids. In rev-vdW-DF2's tests of this slab with Cl, CO and an adatom, a finer k-mesh than the energies' moved an energy of adsorption by up to 0.008 eV (0.5%), a wider cell (where the site was the same) by 0.005 eV (0.3%), and more held layers by 0.01 eV (0.7%), where the percentages are of those energies' mean size. The clean slab has no moment in rev-vdW-DF2, but r²SCAN+rVV10 has a magnetic state that is 20 meV an atom lower, which isn't used.", "method": "Plane-wave PAW DFT in our DFT code. rev-vdW-DF2 made the structures and vibrations, from starts that learned potentials proposed, and r²SCAN+rVV10, optB88-vdW and RPBE are single points on those structures. optB88-vdW is close kin to rev-vdW-DF2, so their agreement shows little. RPBE has no dispersion, so it binds large fragments too weakly, to the slab and to each other. A star marks what is adsorbed. Energies are electronic, with no zero-point energy unless they say so. PET-MAD ran with D3 dispersion. The slab is Co48Si48, with its lowest 48 atoms held, in a cell of 1.17 nm² by 27.5 Å, with a dipole correction. Its k-mesh is 2×2 shifted for structures and 3×3 for energies, which are extrapolated from a Gaussian smearing of 0.2 eV. Each energy had a search for lower electronic states. rev-vdW-DF2's also tested for a magnet, and the other methods have spin only where it found one. In a bond or a structure the slab's atoms are marked (s) and the layer's (l), and z is from the slab's highest atom under the layer alone. Atoms count as bonded within 1.22 times the sum of their covalent radii plus 0.1 Å, and hollows of different stacking aren't told apart. Wavenumbers are with the slab held still, so by the reduced mass the stretch of a bond to one of its atoms is too low, by up to about half where that atom is much the lighter. The layer is held still too, so the stretch of a heavy atom's bond to one of its light atoms can be several times too low. The layer serves as the surface. Its atoms stay near their places in the lowest arrangement found in which all touch the slab, and none of the slab's moves by over about 1.8 Å. Each energy is taken against that layer alone. Whatever the equation names is added to the whole layer. Whether such a layer would form, or last at a process's temperature, isn't tested here.", "the_layer_alone_in_rev-vdW-DF2": {"copies_by_their_bonds": {"Si to 1 Co and 1 Si": 6, "Si to 1 Co": 6, "Si to 1 Co and 2 Si": 3}, "contacts_of_bonding_length_between_copies": {"Si–Si": 21}}, "known_errors": ["Against 9 binding energies of H, O and small molecules on Ru, Rh and Ir, derived from measurements, the mean absolute error was 0.33 eV (29% of the mean size) in rev-vdW-DF2, 0.49 (43%) in r²SCAN+rVV10, 0.33 (29%) in optB88-vdW and 0.29 (25%) in RPBE. In rev-vdW-DF2, all of them were too strong. RPBE's error is mostly that of NH₃ and two alkanes, which it binds too weakly or not at all. In rev-vdW-DF2, 7 differences between them of over 0.2 eV (0.61 on average) were 25% off, and 100% had the right sign. So rev-vdW-DF2 missed our pass mark (0.2 eV and 25%, with differences under 50% off and 85% right in sign). Trends between faces are barely tested. No measured case had a halogen, a precursor or a large ligand, or was on Mo or a compound.", "That check is of clean faces. Among spectators only two values were checked, water's binding among O on Ru and CO's barrier to burning among O on Rh (with 0.44 of a layer, against the measured 0.5), and the mean absolute error was 0.18 eV (20% of the mean size) in rev-vdW-DF2, 0.33 (37%) in r²SCAN+rVV10, 0.18 (21%) in optB88-vdW and 0.27 (30%) in RPBE. These are too few for a pass.", "A lower arrangement may exist. A fragment that is no step's reactant has seldom had such a start.", "Of 161 random states and tops on covered faces, a search twice as long from another seed found one lower by over 0.1 eV for 29 (18%), by 1.12 eV at most, and only a higher one for 25. It found one for 1 of the 2 that had none.", "In 14 random cases with no spin in the narrower cells, VASP's r²SCAN+rVV10 gave the saddles' heights over their two ends within 0.008 eV of this program's on average (1.0% of their mean size), and 0.04 eV at worst."], "search": "The learned potential PET-MAD relaxed 112 starts, and then 64 changes to the lowest. Another learned potential relaxed the lowest again, with more starts. DFT relaxed 3 of the proposed structures.", "reaction": "CH3NCH2(g) → CH3NCH2*", "its_energy_eV": {"covered": {"rev-vdW-DF2": -1.83, "r²SCAN+rVV10": -2.01, "optB88-vdW": -1.87, "RPBE": -1.07, "range": "0.94 eV, 55% of their mean size (0.18 eV without RPBE)", "signs": "agree"}, "clean": {"rev-vdW-DF2": -1.88, "r²SCAN+rVV10": -2.12, "optB88-vdW": -1.84, "RPBE": -0.9}}, "rise_from_the_clean_face_eV": {"rev-vdW-DF2": 0.06, "r²SCAN+rVV10": 0.11, "optB88-vdW": -0.03, "RPBE": -0.17, "range": "0.28 eV, of values near zero (0.14 eV without RPBE)", "signs": "differ, but only by RPBE's"}, "in_rev-vdW-DF2": {"bonded": "C to 1 Si; N to 1 Si", "bonded_on_the_clean_face": "C to 1 Co; N to 1 Co and 1 Si", "bonds_to_the_slab_Å": {"C1–Si(l)": [1.91], "N4–Si(l)": [1.75]}, "own_bonds_Å": {"C1–H2": 1.11, "C1–H3": 1.11, "C1–N4": 1.45, "N4–C5": 1.45, "C5–H6": 1.1, "C5–H7": 1.11, "C5–H8": 1.1}, "bader_charge_e": -1.35, "bader_charges_e": {"C1": -0.3, "H2": 0.01, "H3": -0.0, "N4": -1.41, "C5": 0.34, "H6": 0.01, "H7": -0.0, "H8": 0.01}, "work_function_eV": {"the_layer_alone": 4.51, "with_it": 4.19}, "structure_Å": "C1 0.00 0.00 3.84; H2 0.73 -0.43 4.56; H3 -0.32 0.99 4.25; N4 -1.12 -0.89 3.63; C5 -1.96 -1.15 4.79; H6 -1.37 -1.60 5.60; H7 -2.42 -0.22 5.18; H8 -2.77 -1.84 4.53; Si(l) 0.77 0.25 2.11; Si(l) -1.69 -1.00 1.98"}, "run_times": ["a search for a fragment's layers with the learned potential PET-MAD (120 atoms): 4,148 s on 16 vCPUs (AMD EPYC).", "anneals by molecular dynamics, and relaxations with a learned potential, and not DFT (111 atoms): 168 s on one shared H100.", "relaxations with a learned potential, and not DFT, 2 runs (111 to 119 atoms): 1 to 31 s each on one shared H100.", "rev-vdW-DF2 relaxation of a slab in our DFT code, 7 runs (111 to 119 atoms): 69 to 454 s each on 16 vCPUs (AMD EPYC, Intel Xeon).", "rev-vdW-DF2 single point on a slab in our DFT code, with a search for lower electronic states, 4 runs (111 to 119 atoms): 90 to 614 s each on 16 vCPUs (AMD EPYC, Intel Xeon).", "a search for a fragment's poses with the learned potential PET-MAD (119 atoms): 792 s on 16 vCPUs (AMD EPYC).", "r²SCAN+rVV10 single point on a slab in our DFT code, with a search for lower electronic states, 2 runs (111 to 119 atoms): 235 to 294 s each on 16 vCPUs (Intel Xeon).", "optB88-vdW single point on a slab in our DFT code, with a search for lower electronic states, 2 runs (111 to 119 atoms): 91 to 132 s each on 16 vCPUs (Intel Xeon).", "RPBE single point on a slab in our DFT code, with a search for lower electronic states, 2 runs (111 to 119 atoms): 95 to 120 s each on 16 vCPUs (Intel Xeon).", "rev-vdW-DF2 force constants of an adsorbate by finite differences in our DFT code, 2 runs (119 atoms): 594 to 648 s each on 16 vCPUs (AMD EPYC, Intel Xeon)."]}